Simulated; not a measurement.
{"property": "binding of a point defect to a dislocation", "host": "GaSb", "host_structure": "zinc-blende", "dislocation": "30° Shockley partial", "burgers_vector": "1/6⟨112⟩, 2.50 Å long", "line": "⟨110⟩", "glide_plane": "{111}", "core": "Ga core", "form": "glide set, with its core atoms paired along the line", "defect": "interstitial Li", "series": ["Interstitials at the 30° Shockley partial (Ga core) in GaSb, by defect", "Interstitial Li at the dislocations of GaSb, by dislocation"], "definition": "The defect's energy in the perfect crystal less that at its best place found at the core, each over the same cell without it, so that a positive value means attraction. The defect is defined by the atoms added and removed, and may take any shape. The main value has the Fermi level at the middle of each method's own gap, and on each side the charge that HSE06 makes stable there, among those found. The cores' own bands keep their filling.", "cell": "A periodic cell of 576 atoms, 17.3 Å long along the line, has two straight dislocations of opposite sign, joined by a ribbon of intrinsic stacking fault. Each lies 21 Å from the nearest other, and the cell was strained to cancel its mean stress, except along the line. The two cores are chemically unlike, and can carry opposite charges, which shifts each one's electrostatic potential. One dislocation takes the defect.", "method": "Plane-wave PAW DFT in our DFT code, at 0 K, with no vibrations or spin–orbit coupling. Every run has a cutoff of 330 eV (the middle of its fade, and below the program's default for many elements), with our DFT code's larger frozen core for Sb, and Gaussian smearing of 0.01 eV. r²SCAN relaxed the structures, at its own lattice. The values in HSE06 and a dielectric-dependent r²SCAN hybrid (6.4% exact exchange, which is 1/ε∞ in r²SCAN) are single points on those. Each supercell's energy follows our DFT code's search for lower electronic states, magnetic ones included. The reference is a perfect supercell of 576 atoms with the same length along the line. Forces are under 0.02 eV/Å, at the k-point (¼, ¼, ¼). Charged cells have Kumagai and Oba's correction, with r²SCAN's static permittivity (a mean of 16.8), and the two cells are aligned by the potential at the atoms farthest from the cores. A charge counts only where our own test finds its carriers bound to the defect, and not spread through the cell or along a core. A carrier that only a hybrid's own relaxation would trap is missed.", "search": "At the core the learned potential PET-MAD made 96 relaxations, from unlike hollows and other places and from random leaps. At each charge of the main search another learned potential relaxed 76 starts. In 40 more in all, the interstitial had changed places with a near atom. DFT relaxed 16 structures: the lowest of those, and at other charges its own lowest and some with a bond opened. The perfect crystal was searched likewise, with 6 in DFT.", "known_errors": "This kind of calculation missed its small check against measurements. In Si, r²SCAN binds neutral O 44% and neutral B 90% more strongly than measured, and neutral Au 53% more weakly, though measurements average over sites. A weaker check of sites, mostly against images of nitride alloys, passed with 9 of 10: in eight cases in GaN, AlN and diamond (four from one experiment) r²SCAN puts the solute on the observed side of the core, as its size alone would, and in GaN it picks the dislocation that gathers more Al, but not the one that gathers more Mg. Binding energies in other hosts, and the charge levels, are unchecked. In 15 repeats, a cell with 1.8 times the atoms changed r²SCAN's binding by 0.025 eV (3%) on average, and by up to 0.08 eV (20%) for a charged dopant in GaAs. In 5, a longer line changed it by 0.016 eV (1%) on average. In 29 random cases, two searches from different seeds, one twice as wide and neither with exchanges of atoms, gave main values within 0.05 eV in 25. For a vacancy and an interstitial in SiC they differed by 0.6 and 0.7 eV (19 and 66%). In 6 cases the energy at some charge differed by over 0.1 eV, so the other charges and the levels are less sure. On 67 bindings in 14 semiconductors, r²SCAN in VASP differed by 0.024 eV (2%) on average, and at most by 0.18 eV (43%), for Cu in InP. That leaves out five in which VASP ended in another spin state, and those in which it gave no value. In 58 tests of r²SCAN, PBEsol and RPBE on small cells, these settings gave forces within 0.5% of those at 600 eV with the default cores.", "doubts": ["A charged defect's binding here includes the electrostatic potential of a charged line, which depends on the distance to the other core, and in a real crystal on its screening.", "Some of these results are doubtful; see the notes after them."], "charge": {"at_the_core": 1, "in_the_perfect_crystal": 1}, "binding_energy_eV": {"r²SCAN": 0.48, "HSE06": 0.48, "dielectric-dependent r²SCAN hybrid": 0.5}, "agreement": "All find attraction. They span 0.02 eV, or 4% of their mean size.", "by_charge": {"+3": {"r²SCAN at the core": "3 Ga + 4 Sb at 2.68–3.06 Å, 0.0 μB, but not stable while the clean core is neutral, so the core itself may hold these carriers", "r²SCAN in the perfect crystal": "leaves holes in a band"}, "+2": {"r²SCAN at the core": "leaves holes in a band", "r²SCAN in the perfect crystal": "not calculated"}, "+1": {"r²SCAN at the core": "5 Ga + 5 Sb at 3.06–3.67 Å, 0.0 μB", "r²SCAN in the perfect crystal": "4 Ga + 6 Sb at 2.74–3.09 Å, 0.0 μB", "binding_eV": {"r²SCAN": 0.48, "HSE06": 0.48}}, "0": {"r²SCAN at the core": "leaves electrons in a band", "r²SCAN in the perfect crystal": "leaves electrons in a band"}, "−1": {"r²SCAN at the core": "leaves electrons in a band", "r²SCAN in the perfect crystal": "leaves electrons in a band"}}, "charge_levels": {"about": "Transitions between the charges that count, in eV above the perfect crystal's valence edge, so with no shallow, hydrogen-like ones. HSE06 has only the charges that r²SCAN makes stable, or nearly so, in or near its gap, at the core or in the crystal. The core's are given only within the window in which the clean core stays neutral, as judged by the clean array's bands and by opening a bond to trap two carriers.", "r²SCAN": {"crystal's_gap": 0.42, "in_the_perfect_crystal": "none found", "window": [0.09, 0.36], "at_the_core": "none found", "binding_eV_with_the_Fermi_level_at_the_window's_ends": [0.48, 0.48]}, "HSE06": {"crystal's_gap": 0.78, "in_the_perfect_crystal": "none found", "window": [0.1, 0.69], "at_the_core": "none found", "binding_eV_with_the_Fermi_level_at_the_window's_ends": [0.48, 0.48]}}, "by_place": {"about": "r²SCAN's binding at each unlike place that it relaxed, with the charge +1 there and in the perfect crystal.", "columns": ["x from the core's middle (Å)", "y", "the clean site's volume (% over the crystal's)", "nearest atoms", "binding (eV)"], "rows": [[-0.1, 0.9, 1.7, "5 Ga + 5 Sb at 3.06–3.67 Å", 0.48], [-3.3, -2.3, 2.4, "4 Ga + 6 Sb at 2.72–3.23 Å", 0.14], [4.6, -1.9, 3.3, "5 Ga + 5 Sb at 2.77–3.36 Å", 0.12]]}, "structures_in_r²SCAN": {"about": "Of the main states. Atoms are given in Å from the guest, with z along the line, and at the core y normal to {111}. The crystal's nearest neighbours are 2.66 Å apart. An interstitial's clean site is the six nearest atoms of the clean cell. A Löwdin charge depends on its basis, and suits only a comparison of the two places.", "clean_core": {"period_ang": 8.67, "in_8.67_ang_of_line": {"rings_of_3_4_5_or_7_atoms": {"5": 3}, "atoms_without_their_four_usual_neighbours": {"Ga bonded to 1 Ga and 3 Sb": 2}}, "shortest_and_longest_bonds_ang": {"Ga–Sb": [2.61, 2.76], "Ga–Ga": [2.51, 2.51]}, "least_and_greatest_bond_angle_deg": [87, 130]}, "at_the_core": {"ang_from_the_core's_middle": 0.9, "side": "the extra half-plane's (compressed)", "clean_site's_Voronoi_volume_percent_over_the_crystal's": 1.7, "electron's_potential_energy_at_the_clean_site_over_the_far_atoms'_eV": 0.33, "nearest_atoms": "5 Ga + 5 Sb at 3.06–3.67 Å", "host_atoms_that_moved_over_0.3_bonds": 0, "Lowdin_charge_e": 0.75, "moment_added_to_the_cell_muB": 0.0, "charge_correction_eV": 0.05, "atoms": ["Li 0.00 0.00 0.00", "Ga 0.09 -0.26 3.05", "Sb -1.97 -1.37 -1.91", "Sb 2.21 -1.37 1.70", "Sb 0.12 2.27 2.16", "Sb 0.17 2.24 -2.26", "Ga 0.20 -0.27 -3.22", "Ga -1.10 3.08 -0.04", "Ga -3.36 -0.50 0.22", "Sb -2.20 -1.42 2.46", "Ga 3.61 -0.49 -0.43", "Sb 2.48 -1.44 -2.66", "Sb -3.55 2.15 0.14", "Sb 3.82 2.17 -0.27", "Ga 2.62 3.09 1.94", "Ga -1.82 -4.01 -1.48", "Ga 2.06 -4.03 1.25", "Ga 2.65 3.10 -2.43"]}, "in_the_perfect_crystal": {"nearest_atoms": "4 Ga + 6 Sb at 2.74–3.09 Å", "host_atoms_that_moved_over_0.3_bonds": 0, "Lowdin_charge_e": 0.75, "moment_added_to_the_cell_muB": 0.0, "charge_correction_eV": 0.04, "atoms": ["Li 0.00 0.00 0.00", "Ga -2.58 -0.92 -0.01", "Ga 1.30 -0.92 2.23", "Ga 0.01 2.75 -0.01", "Ga 1.30 -0.92 -2.25", "Sb -1.25 -1.78 2.17", "Sb -2.51 1.78 -0.01", "Sb 1.27 1.78 2.17", "Sb -1.25 -1.78 -2.19", "Sb 1.27 1.78 -2.19", "Sb 2.52 -1.78 -0.01"]}}, "notes_on_the_results": {"doubts": ["Our DFT code warned of gap_may_close in HSE06 and the dielectric-dependent r²SCAN hybrid."]}, "run_times": ["r²SCAN relaxation of the host alone in the dipole's cell, with a search for lower electronic states, in our DFT code (576 atoms): 65 s on one H100.", "a search of a defect's sites and shapes, with the learned potential PET-MAD, 2 runs (576 atoms): 221 to 301 s each on 16 vCPUs (AMD EPYC).", "r²SCAN relaxation of the defect in the dipole's cell, with a search for lower electronic states, in our DFT code, 16 runs (577 atoms): 59 to 176 s each on one H100.", "relaxations with a learned potential, and not DFT, 11 runs (577 atoms): 3 to 13 s each on one shared H100.", "r²SCAN relaxation of the host after the guest has left, in the dipole's cell, with a search for lower electronic states, in our DFT code (576 atoms): 86 s on one H100.", "HSE06 single point of the defect in the dipole's cell, with a search for lower electronic states, in our DFT code (577 atoms): 131 s on one H100.", "HSE06 single point of the host alone in the dipole's cell, with a search for lower electronic states, in our DFT code (576 atoms): 136 s on one H100.", "r²SCAN relaxation of carriers that the clean core traps, in the dipole's cell, with a search for lower electronic states, in our DFT code, 2 runs (576 atoms): 66 to 72 s each on one H100.", "HSE06 single point of carriers that the clean core traps, in the dipole's cell, with a search for lower electronic states, in our DFT code (576 atoms): 133 s on one H100.", "dielectric-dependent r²SCAN hybrid single point of the defect in the dipole's cell, with a search for lower electronic states, in our DFT code (577 atoms): 179 s on one H100.", "dielectric-dependent r²SCAN hybrid single point of the host alone in the dipole's cell, with a search for lower electronic states, in our DFT code (576 atoms): 178 s on one H100.", "r²SCAN relaxation of the host alone in the perfect supercell, with a search for lower electronic states, in our DFT code (576 atoms): 57 s on one H100.", "r²SCAN relaxation of the defect in the perfect supercell, with a search for lower electronic states, in our DFT code, 6 runs (577 atoms): 59 to 136 s each on one H100.", "HSE06 single point of the defect in the perfect supercell, with a search for lower electronic states, in our DFT code (577 atoms): 143 s on one H100.", "HSE06 single point of the host alone in the perfect supercell, with a search for lower electronic states, in our DFT code (576 atoms): 136 s on one H100.", "dielectric-dependent r²SCAN hybrid single point of the defect in the perfect supercell, with a search for lower electronic states, in our DFT code (577 atoms): 158 s on one H100.", "dielectric-dependent r²SCAN hybrid single point of the host alone in the perfect supercell, with a search for lower electronic states, in our DFT code (576 atoms): 161 s on one H100."]}